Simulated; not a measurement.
{"formula": "Zr3SbSe8", "space_group": "R-3m", "property": "orbital make-up of the electronic states", "method": {"name": "r²SCAN+rVV10, with Löwdin's projections of the states", "program": "our DFT code", "known_error": "In our tests on 61 crystals, our DFT code and VASP agreed within 0.05 eV on a centre and 1 point on a share nine times in ten, but another choice of orbitals often changes a share by 10 to 60% of itself, and typically moves a centre by 0.1 eV, or by 0.3 for an early metal's d and 0.7 for a metal's p."}, "notes": ["Our DFT code projects the states on free atoms' orbitals, made orthogonal by Löwdin's method, and our own script averages over energy, so counts and shares are approximate.", "A shell's centre is the mean energy of the middle 80% of its filled states, over all its element's atoms, and its marks are the means around their 10% and 90% points. Its count includes its share of the bonds, so a formally empty shell has one too.", "Energies are from the Fermi level, and states are counted down to −17 eV. A shell may have gaps between its marks, so its centre is a mean and needn't be a level. Weight in a distant band can pull a mark far out, and the centre too.", "Densities of states are of both spins, and are converged to about 5%, except beside narrow peaks and in dips. Those at the Fermi level are averaged over about 0.1 eV, so beside a steep edge they take in its tail.", "The rest of the states lies in shells that aren't named, such as most elements' outer s, or in no orbital, as between the atoms. Most metals' empty p shells aren't projected on, so their neighbours' counts and shares take in part of that weight.", "These states are calculated without spin–orbit coupling, which would split Sb 5p and Se 4p."], "structure": {"cell": {"a": 7.674, "c": 18.821}, "sites": [["Zr", "9d", 0.5, 0, 0.5], ["Sb", "3b", 0, 0, 0.5], ["Se", "6c", 0, 0, 0.249], ["Se", "18h", 0.1642, 0.8358, 0.0836]], "relaxed_in": "r²SCAN+rVV10", "starting_structure": "a calculated one from the Alexandria database"}, "values": {"filled_shells": {"Zr 4d": {"electrons_per_atom": 2.6, "centre_eV": null, "lower_mark_eV": null, "upper_mark_eV": -1.3}, "Sb 5s": {"electrons_per_atom": 1.7, "centre_eV": -9.24, "lower_mark_eV": -13.9, "upper_mark_eV": -2.4}, "Sb 5p": {"electrons_per_atom": 2.5, "centre_eV": null, "lower_mark_eV": null, "upper_mark_eV": -2.6}, "Se 4p": {"electrons_per_atom": 4.5, "centre_eV": -2.43, "lower_mark_eV": -4.3, "upper_mark_eV": -0.9}}, "states_at_the_fermi_level_per_eV_per_atom": 0.19, "mean_states_per_eV_per_atom_in_ranges_from_the_fermi_level": {"−1.5 to 0 eV": 0.58, "−0.3 to 0 eV": 0.17, "0 to 0.3 eV": 0.27, "0 to 1.5 eV": 0.19}, "shares_at_the_fermi_level_percent": {"Se 4p": 54, "Zr 4d": 25, "Sb 5s": 17, "Sb 5p": 2, "the rest": 2}, "states_at_the_fermi_level_per_eV_per_atom_of_its_element": {"Zr 4d": 0.19, "Sb 5s": 0.37, "Sb 5p": 0.038, "Se 4p": 0.15}}, "ground_state": {"method": "r²SCAN+rVV10", "program": "our DFT code", "energy_above_hull_meV_per_atom": 51, "magnetic_order": "none"}, "notes_on_the_results": {"notes": ["Part of Zr 4d lies far down, among the s bands, which pull its lower mark down to −9.3 eV, and can pull its centre too, which comes out at −3.06 eV, so neither is given as a value.", "Part of Sb 5p lies far down, among the s bands, which pull its lower mark down to −12.8 eV, and can pull its centre too, which comes out at −5.35 eV, so neither is given as a value.", "Within 1.5 eV of the Fermi level the density of states, per eV and atom and averaged over about 0.1 eV, is highest (1.07) at −1.15 eV. Unaveraged, it is under 0.002, as in a gap or a very light band, from about +0.33 to +0.83 eV.", "The remaining notes are on the crystal's structure and ground state.", "The crystal's relaxation began in space group C2/m with 12 atoms in the primitive cell, and ended within 0.03 Å of the higher symmetry of space group R-3m.", "The ground state's Fermi level lies about 0.3 eV below a gap of about 0.5 eV, with 1 hole between them for every 12 atoms."]}, "run_times": {"this_property": ["Our DFT code, r²SCAN+rVV10 single point with density of states (12 atoms, 7×7×7 k-mesh, 12×12×12 k-mesh for the density of states): 98 s on 16 vCPUs (AMD EPYC)."]}}